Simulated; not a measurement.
{"formula": "CaMg9Al3", "space_group": "C2/m", "property": "optical response and colour of a metal", "method": {"name": "r²SCAN", "program": "dft", "known_error": "In our tests on 21 metals, its reflectance near 633 nm missed the measured one by 4 percentage points in the median, but by 19 to 28 in copper, TiN and AuAl₂, and in an earlier test by 38 in VN."}, "notes": ["The spectrum is that of independent particles, without local fields or spin–orbit coupling. The free electrons' damping isn't calculated, but taken as 0.1 eV. The transitions between bands are smeared by 0.1 eV, and their lifetimes, which would smooth peaks and dips, are left out.", "A reflectance is a flat surface's at normal incidence, and the colour is that of its mirror reflection in daylight. They and ε are means over polarisations. The film is free-standing and has that mean ε, and the sunlight is AM1.5G. The sphere is far smaller than the wavelength, and a value for a range is a mean over photon energy.", "The lowest plasmon is taken as the first energy at which ε₁ rises through zero with an ε₂ under 2, or under 5 if that zero is sharp. The strongest peak of energy loss can lie far higher. Over 8 eV ε₁ often grazes zero, so the plasmon can be many eV wide, and another zero could have counted. Its energy hasn't been tested against measurement."], "values": {"unscreened_plasma_energy_of_free_electrons_eV": 4.91, "least_unscreened_plasma_energy_over_polarisations_eV": 4.5, "polarisation_of_plasmon_and_onset": "in the direction in which the crystal conducts best", "lowest_plasmon_eV": 11.67, "interband_onset_eV": null, "reflectance_percent": {"450 nm": 82, "550 nm": 81, "633 nm": 81, "650 nm": 81}, "permittivity_at_633_nm": {"ε1": -27, "ε2": 20}, "interband_ε2": {"0.5 eV": 128, "0.75 eV": 99, "1 eV": 72, "1.25 eV": 50, "1.5 eV": 38, "2 eV": 18, "3 eV": 5.9, "5 eV": 1.6}, "plasmonic_quality_−ε1/ε2_at_633_nm": 1.4, "colour_CIELAB": {"L*": 92, "a*": 0, "b*": 0, "C*": 0}, "sunlight_absorbed_by_an_opaque_piece_percent": 19, "daylight_through_a_10_nm_film_percent": 19, "width_of_hyperbolic_range_eV": 0.0, "absorption_of_a_small_sphere_in_water_um2_per_um3": {"400 to 700 nm": 8.2, "700 to 1350 nm": 2.1}, "mean_interband_ε2_from_800_to_2500_nm": 74}, "structure": {"cell": {"a": 5.665, "b": 14.245, "c": 7.656, "beta": 111.38}, "sites": [["Ca", "2a", 0, 0, 0], ["Mg", "2c", 0, 0, 0.5], ["Mg", "8j", 0.1027, 0.3912, 0.2124], ["Mg", "8j", 0.1748, 0.1779, 0.3483], ["Al", "2d", 0, 0.5, 0.5], ["Al", "4e", 0.25, 0.25, 0]], "relaxed_in": "r²SCAN", "starting_structure": "a calculated one from the Alexandria database"}, "ground_state": {"method": "r²SCAN", "program": "dft", "energy_above_hull_meV_per_atom": 35, "magnetic_order": "none"}, "notes_on_the_results": {"notes": ["The free electrons' plasma energy is 4.91 eV (5.6 along a, 4.6 perpendicular to the ab plane and 4.5 along b). The plasmon is given for light polarised in the direction in which the crystal conducts best. With the transitions between bands, the lowest plasmon lies at 11.67 eV, where that polarisation's ε₁ rises through zero and ε₂, with the free electrons' part, is 0.06.", "For light polarised in the direction in which the crystal conducts best, the ε₂ of the transitions between bands is already over 1 at 0.3 eV, the lowest energy that is looked at, so no onset is given. A clear window, in which it stays under 1 just above the plasmon, is looked for only where the plasmon lies under 5 eV.", "At 633 nm, depending on the polarisation, the reflectance runs from 79 to 84%, a contrast of 5 points.", "The absorption of a small sphere of it in water has no strong, clear peak between 0.5 and 5 eV, but rises to 231 μm² per μm³ by 5 eV. The sphere's plasmon needs ε₁ near −3.5 and a small ε₂."]}, "run_times": {"this_property": ["r²SCAN single point with independent-particle optics (13 atoms, 240 k-points, 143 bands, k·p interpolation between the k-points): 69 s on 16 vCPUs (AMD EPYC)."]}}